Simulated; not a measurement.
{"formula": "Y4Ni4Al", "space_group": "C2/m", "property": "optical response and colour of a metal", "method": {"name": "r²SCAN", "program": "dft", "known_error": "In our tests on 21 metals, its reflectance near 633 nm missed the measured one by 4 percentage points in the median, but by 19 to 28 in copper, TiN and AuAl₂, and in an earlier test by 38 in VN."}, "notes": ["The spectrum is that of independent particles, without local fields or spin–orbit coupling. The free electrons' damping isn't calculated, but taken as 0.1 eV. The transitions between bands are smeared by 0.1 eV, and their lifetimes, which would smooth peaks and dips, are left out.", "A reflectance is a flat surface's at normal incidence, and the colour is that of its mirror reflection in daylight. They and ε are means over polarisations. The film is free-standing and has that mean ε, and the sunlight is AM1.5G. The sphere is far smaller than the wavelength, and a value for a range is a mean over photon energy.", "The lowest plasmon is taken as the first energy at which ε₁ rises through zero with an ε₂ under 2, or under 5 if that zero is sharp. The strongest peak of energy loss can lie far higher. Over 8 eV ε₁ often grazes zero, so the plasmon can be many eV wide, and another zero could have counted. Its energy hasn't been tested against measurement."], "structure": {"cell": {"a": 10.009, "b": 4.017, "c": 9.158, "beta": 108.67}, "sites": [["Y", "4i", 0.1072, 0, 0.3825], ["Y", "4i", 0.2393, 0, 0.8388], ["Ni", "4i", 0.4028, 0, 0.378], ["Ni", "4i", 0.464, 0, 0.1346], ["Al", "2a", 0, 0, 0]], "relaxed_in": "r²SCAN", "starting_structure": "a guess, made by putting other elements into a known structure and scaling its cell"}, "values": {"unscreened_plasma_energy_of_free_electrons_eV": 3.27, "least_unscreened_plasma_energy_over_polarisations_eV": 2.51, "polarisation_of_plasmon_and_onset": "in the direction in which the crystal conducts best", "lowest_plasmon_eV": 13.55, "interband_onset_eV": null, "reflectance_percent": {"450 nm": 54, "550 nm": 56, "633 nm": 57, "650 nm": 57}, "permittivity_at_633_nm": {"ε1": -3.6, "ε2": 19}, "interband_ε2": {"0.5 eV": 88, "0.75 eV": 59, "1 eV": 37, "1.25 eV": 24, "1.5 eV": 20, "2 eV": 18, "3 eV": 11, "5 eV": 5.0}, "plasmonic_quality_−ε1/ε2_at_633_nm": 0.19, "colour_CIELAB": {"L*": 80, "a*": 0, "b*": 2, "C*": 2}, "sunlight_absorbed_by_an_opaque_piece_percent": 38, "daylight_through_a_10_nm_film_percent": 26, "width_of_hyperbolic_range_eV": 0.0, "absorption_of_a_small_sphere_in_water_um2_per_um3": {"400 to 700 nm": 19, "700 to 1350 nm": 5.8}, "mean_interband_ε2_from_800_to_2500_nm": 42}, "ground_state": {"method": "r²SCAN", "program": "dft", "energy_above_hull_meV_per_atom": 11, "magnetic_order": "none"}, "notes_on_the_results": {"notes": ["The free electrons' plasma energy is 3.27 eV (4.2 along b, 2.8 at 5° from c and 2.5 nearly perpendicular to the bc plane). The plasmon is given for light polarised in the direction in which the crystal conducts best. That polarisation's ε₁ first rises through zero at 5.38 eV, but with an ε₂ of 4.5 that is too damped to count as a plasmon. With such a loss a zero counts only if its width is under a fifth of its energy, and this one's width is 4.73 eV. The lowest zero that is sharp, or has little loss, is the plasmon at 13.55 eV.", "For light polarised in the direction in which the crystal conducts best, the ε₂ of the transitions between bands is already over 1 at 0.3 eV, the lowest energy that is looked at, so no onset is given. A clear window, in which it stays under 1 just above the plasmon, is looked for only where the plasmon lies under 5 eV.", "At 633 nm, by axis, ε is −5.8 + 15i along b, −5.7 + 18i nearly perpendicular to the ab plane and 0.78 + 22i at 7° from a. Depending on the polarisation, the reflectance runs from 55 to 59%, a contrast of 4 points.", "The absorption of a small sphere of it in water has no strong, clear peak between 0.5 and 5 eV, but rises to 88 μm² per μm³ by 5 eV. The sphere's plasmon needs ε₁ near −3.5 and a small ε₂.", "From 1.59 eV to 2.02 eV, ε₁ is negative for one polarisation and positive for another, and that is the widest of several such stretches. But to count as hyperbolic it has to be larger in size than ε₂ in both, and no such range is 0.05 eV wide. Within that stretch it comes nearest at 1.76 eV, where ε is −6.6 + 16i along b and 3.1 + 21i at 15° from a."]}, "run_times": {"this_property": ["r²SCAN single point with independent-particle optics (9 atoms, 384 k-points, 192-point k-mesh for the optics, 153 bands, k·p interpolation between the k-points): 3.6 min on 4 vCPUs (Intel Xeon)."]}}